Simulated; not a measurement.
{"formula": "Sr3Zn3Ga8", "space_group": "Immm", "property": "orbital make-up of the electronic states", "method": {"name": "r²SCAN, with Löwdin's projections of the states", "program": "our DFT code", "known_error": "In our tests on 61 crystals, our DFT code and VASP agreed within 0.05 eV on a centre and 1 point on a share nine times in ten, but another choice of orbitals often changes a share by 10 to 60% of itself, and typically moves a centre by 0.1 eV, or by 0.3 for an early metal's d and 0.7 for a metal's p."}, "notes": ["Our DFT code projects the states on free atoms' orbitals, made orthogonal by Löwdin's method, and our own script averages over energy, so counts and shares are approximate.", "A shell's centre is the mean energy of the middle 80% of its filled states, over all its element's atoms, and its marks are the means around their 10% and 90% points. Its count includes its share of the bonds, so a formally empty shell has one too.", "In our tests against measurement (in arXiv:1505.05245 and arXiv:2007.11150), r²SCAN put the d states of Zn and Cd 1.6 to 3.2 eV too high.", "Energies are from the Fermi level, and states are counted down to −17 eV. A shell may have gaps between its marks, so its centre is a mean and needn't be a level. Weight in a distant band can pull a mark far out, and the centre too.", "Densities of states are of both spins, and are converged to about 5%, except beside narrow peaks and in dips. Those at the Fermi level are averaged over about 0.1 eV, so beside a steep edge they take in its tail.", "The rest of the states lies in shells that aren't named, such as most elements' outer s, or in no orbital, as between the atoms. Most metals' empty p shells aren't projected on, so their neighbours' counts and shares take in part of that weight.", "The empty d shell of Sr is projected on for the shares, and not for the counts.", "The d shell of Sr is wide enough to take in part of the neighbours' states, so its weight at the Fermi level can be too high."], "structure": {"cell": {"a": 4.439, "b": 9.781, "c": 13.189}, "sites": [["Sr", "2a", 0, 0, 0], ["Sr", "4i", 0, 0, 0.3043], ["Zn", "2d", 0.5, 0, 0.5], ["Zn", "4h", 0, 0.197, 0.5], ["Ga", "8l", 0, 0.2789, 0.1443], ["Ga", "8l", 0, 0.364, 0.3422]], "relaxed_in": "r²SCAN", "starting_structure": "a calculated one from the Alexandria database"}, "values": {"filled_shells": {"Zn 3d": {"electrons_per_atom": 10.0, "centre_eV": -7.6, "lower_mark_eV": -7.9, "upper_mark_eV": -7.2}, "Ga 4s": {"electrons_per_atom": 1.2, "centre_eV": -6.42, "lower_mark_eV": -9.3, "upper_mark_eV": -2.2}, "Ga 4p": {"electrons_per_atom": 2.5, "centre_eV": -3.03, "lower_mark_eV": -7.5, "upper_mark_eV": -0.7}}, "states_at_the_fermi_level_per_eV_per_atom": 0.24, "mean_states_per_eV_per_atom_in_ranges_from_the_fermi_level": {"−1.5 to 0 eV": 0.37, "−0.3 to 0 eV": 0.26, "0 to 0.3 eV": 0.27, "0 to 1.5 eV": 0.32}, "shares_at_the_fermi_level_percent": {"Ga 4p": 49, "Sr 4d": 24, "Ga 4s": 12, "Zn 3d": 1, "the rest": 15}, "states_at_the_fermi_level_per_eV_per_atom_of_its_element": {"Sr 4d": 0.26, "Zn 3d": 0.008, "Ga 4s": 0.048, "Ga 4p": 0.2}}, "ground_state": {"method": "r²SCAN", "program": "our DFT code", "energy_above_hull_meV_per_atom": 81, "magnetic_order": "none"}, "notes_on_the_results": {"notes": ["Within 1.5 eV of the Fermi level the density of states, per eV and atom and averaged over about 0.1 eV, is highest (0.54) at −1.30 eV. It stays above half of that from −2.93 to −0.18 eV, which reaches beyond those 1.5 eV. Within 1.5 eV of the Fermi level it is lowest (0.23) at +0.05 eV."]}, "run_times": {"this_property": ["Our DFT code, r²SCAN single point with density of states, 2 runs (14 atoms, 9×9×9 k-mesh, 16×16×16 k-mesh for the density of states): 96 s to 1.7 min each on 16 vCPUs (AMD EPYC).", "Of these, the runs added for the analysis of the shells (methods run: r²SCAN) used 27 vCPU-minutes.", "Of these, the runs added for the analysis of the Fermi level (methods run: r²SCAN) used 26 vCPU-minutes.", "A calculation may also rest on runs that weren't added for it."]}}